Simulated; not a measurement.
{"formula": "PuMoB4", "space_group": "Pbam", "property": "surface energy and work function", "of": {"face": "(0 1 0)", "termination": "2 B, with Pu at 0.45 Å beneath it as cut"}, "method": {"name": "r²SCAN on a slab", "program": "dft", "known_error": "In our r²SCAN tests on four faces of Fe and Ni, work functions were 0.25 to 1.0 eV too low, and Fe's mean surface energy matched measurement; other magnets' are untested."}, "notes": ["The slab was started in the crystal's magnetic order, and no other was tried at the face.", "Its f electrons can settle in other orbitals than the crystal's, which isn't checked directly. In our tests that moved a metal's surface energy by about 0.1 J/m², and made an oxide's far too high.", "The surface stress is rough: in our test on one face of a metal, it went from 0.8 to 1.9 N/m with the mesh and the thickness.", "The moments are sizes, for each element's outermost atoms, however deep those lie. Each is within a sphere whose radius is about 0.4 of its atom's shortest bond, so a change in that bond at the face changes the value by that alone.", "The cut breaks 36.3 Pu–B (2.73 to 2.81 Å), 9.1 B–B (1.82 Å) and 9.1 Pu–Mo (3.09 Å) bonds per nm², for the two new faces together.", "The slab is bare and stoichiometric. A learned potential (PET-OMat) chose its cut and starting positions, from which r²SCAN relaxed it. A reconstruction may have been missed, and no other thickness was tried.", "The values leave out spin–orbit coupling.", "The remaining notes are on the crystal's structure and ground state.", "A partly filled 5f shell has several states in r²SCAN, and a calculation can end in one that is up to 0.1 eV per atom above the lowest, with another gap and another ranking of the magnetic orders. In our tests, r²SCAN's volumes for metals with moments on plutonium ran from 6% too small to 10% too large.", "The ground state's moments on plutonium are the spins alone, without the orbital moments that spin–orbit coupling brings. The real moments on plutonium, and their order, may be quite different, and in many such metals they vanish.", "DFT can miss strong correlation in the 5f bands of plutonium, so the real states at the Fermi level may be quite different.", "r²SCAN can give a metal moments that are too large, or that the real one lacks, and can choose the wrong order."], "values": {"surface_energy_J_per_m2": 2.54, "work_function_eV": 3.84, "tensile_surface_stress_averaged_over_directions_N_per_m": 0.0, "outer_atoms_move_out_from_slab_middle_A": {"B": -0.17}, "moment_within_spheres_of_topmost_atoms_μB": {"Pu": 4.67}, "their_moment_within_spheres_in_the_crystal_μB": {"Pu": 4.34}}, "structure": {"cell": {"a": 6.042, "b": 11.661, "c": 3.646}, "sites": [["Pu", "4g", 0.1223, 0.1509, 0], ["Mo", "4g", 0.1311, 0.4158, 0], ["B", "4h", 0.025, 0.6924, 0.5], ["B", "4h", 0.114, 0.5474, 0.5], ["B", "4h", 0.1343, 0.9687, 0.5], ["B", "4h", 0.2137, 0.814, 0.5]], "relaxed_in": "r²SCAN", "starting_structure": "a calculated one from the Materials Project", "slab": {"atoms": 24, "thickness_A": 11.7, "surface_cell": {"a": 3.65, "b": 6.04, "gamma": 90.0}}}, "ground_state": {"method": "r²SCAN", "program": "dft", "energy_above_hull_meV_per_atom": 4, "magnetic_order": "antiferromagnetic"}, "run_times": {"this_property": ["The learned potential PET-OMat, first guess at the structure, which DFT may not use (24 atoms): 10 s on 4 vCPUs (AMD EPYC).", "The learned potential PET-OMat, screening and relaxations of candidate slabs, 4 runs: from 43 s (at most 96 atoms, 1 face) to 5.1 min (at most 96 atoms, 12 faces) on 16 vCPUs (AMD EPYC), summing to 8.8 min.", "r²SCAN relaxation in a fixed cell, with its SCF unconverged, 4 runs (spin-polarised, cell with vacuum): from 19 min (48 atoms, 40 k-points) to 3.2 h (120 atoms, 12 k-points) on 16 vCPUs (AMD EPYC), summing to 5.8 h.", "r²SCAN relaxation in a fixed cell, out of memory (120 atoms, 12 k-points, spin-polarised, cell with vacuum): 5 s on 32 vCPUs (AMD EPYC).", "r²SCAN relaxation in a fixed cell (24 atoms, 60 k-points, spin-polarised, cell with vacuum, 6 steps): 7.5 min on 16 vCPUs (AMD EPYC).", "r²SCAN relaxation in a fixed cell, 2 runs (48 atoms, 40 k-points, spin-polarised, cell with vacuum): 36 min (5 steps) and 55 min (6 steps) on 32 vCPUs (AMD EPYC).", "r²SCAN single point, 3 runs (24 atoms, spin-polarised): from 6.9 min (810 k-points) to 11 min (135 k-points, cell with vacuum) on 16 vCPUs (AMD EPYC), summing to 26 min.", "r²SCAN single point, 2 runs (48 atoms, 75 k-points, spin-polarised, cell with vacuum): 27 to 40 min each on 32 vCPUs.", "r²SCAN single point, with its SCF unconverged (48 atoms, 75 k-points, spin-polarised, cell with vacuum): 27 min on 16 vCPUs (AMD EPYC).", "Together these used 195 vCPU-hours.", "These runs were for 4 cuts of its faces together."]}}